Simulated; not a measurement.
{"formula": "Dy2O2S", "space_group": "P-3m1", "property": "Seebeck coefficient against doping and temperature", "of": {"carriers": "holes"}, "method": {"name": "Boltzmann equation at a constant relaxation time, on HSE06's bands without spin–orbit coupling, as our own script fitted them to its levels and r²SCAN's", "program": "Our DFT code and BoltzTraP2 26.3.1", "known_error": "In our only tests with gaps over 1 eV in r²SCAN, on three oxides and TiCoSb, whose gaps reach 2.2 eV, it fell short of all 14 measured coefficients, typically by a third. Those tests were with spin–orbit coupling."}, "notes": ["BoltzTraP2 interpolated the bands from 184 k-points that symmetry leaves distinct, and misses further points near the edges by about 1 meV.", "Each mass is that of one parabolic band with as many holes and the same conductivity or Seebeck coefficient.", "The values without an axis are for grains of all orientations side by side.", "While one sign of carrier conducts, the coefficient depends on how the relaxation time changes with energy, and not on its length. The second set of values has scattering in proportion to the density of states, which in doped crystals missed measurements by more, nearly always falling short, and sometimes had the wrong sign.", "The highest power factor is sought among the dopings of 10¹⁷ to 10²¹ per cm³ that give the coefficient the carriers' own sign, and leave the Fermi level within 0.5 eV of the gap.", "Doping only moves the Fermi level in the static crystal's bands, which is crude at 10²¹ per cm³. Phonon drag and polarons are left out, and whether the crystal can be so doped or so heated isn't calculated.", "The remaining notes are on the crystal's structure and ground state.", "Dy is calculated as trivalent, with its 4f electrons held in the core, so their moment and levels are left out. Its PAW file is pslibrary's, regenerated with an added f projector that was set by agreement with VASP.", "The gap in r²SCAN is usually too narrow, but the 4f levels that are left out, above all Pr's and Tb's, can really lie inside a wide gap, and make the real one narrower still."], "caution": "Some of these results are doubtful; see the notes after them.", "structure": {"cell": {"a": 3.786, "c": 6.583}, "sites": [["Dy", "2d", "1/3", "2/3", 0.283], ["O", "2d", "1/3", "2/3", 0.6289], ["S", "1a", 0, 0, 0]], "relaxed_in": "r²SCAN", "starting_structure": "a calculated one from the Materials Project"}, "values": {"net_doping_per_cm3": [1e+18, 1e+19, 1e+20, 1e+21], "seebeck_coefficient_microvolt_per_K": {"300 K": [615, 417, 223, 59], "600 K": [688, 489, 292, 106], "900 K": [727, 529, 331, 139]}, "seebeck_coefficient_with_scattering_by_density_of_states_microvolt_per_K": {"300 K": [574, 376, 187, 47], "600 K": [656, 458, 263, 88], "900 K": [699, 501, 304, 117]}, "seebeck_coefficient_by_axis_microvolt_per_K": {"a": {"300 K": [616, 418, 225, 60], "600 K": [689, 491, 293, 106], "900 K": [728, 529, 332, 139]}, "c": {"300 K": [591, 393, 198, 44], "600 K": [662, 464, 267, 95], "900 K": [713, 515, 318, 142]}}, "conductivity_over_relaxation_time_1e18_per_ohm_m_s": {"300 K": [0.029, 0.29, 2.9, 26], "600 K": [0.027, 0.27, 2.7, 25], "900 K": [0.025, 0.25, 2.5, 23]}, "conductivity_over_relaxation_time_by_axis_1e18_per_ohm_m_s": {"a": {"300 K": [0.04, 0.4, 4.1, 38], "600 K": [0.039, 0.39, 3.9, 36], "900 K": [0.036, 0.36, 3.6, 33]}, "c": {"300 K": [0.0055, 0.055, 0.52, 3.2], "600 K": [0.0042, 0.042, 0.41, 3.1], "900 K": [0.0036, 0.036, 0.35, 2.9]}}, "fermi_level_below_the_valence_band_top_eV": {"300 K": [-0.12, -0.06, 0.01, 0.14], "600 K": [-0.29, -0.17, -0.05, 0.13], "900 K": [-0.49, -0.31, -0.12, 0.11]}, "conductivity_mass_in_electron_masses": {"300 K": [0.98, 0.98, 0.98, 1.1], "600 K": [1.0, 1.0, 1.0, 1.1], "900 K": [1.1, 1.1, 1.1, 1.2]}, "seebeck_mass_in_electron_masses": {"300 K": [2.6, 2.6, 2.5, 2.0], "600 K": [2.2, 2.2, 2.2, 1.9], "900 K": [2.0, 2.0, 2.0, 1.8]}, "highest_power_factor_over_relaxation_time_1e10_W_per_m_K2_s": {"300 K": 16, "600 K": 33, "900 K": 47}, "doping_at_that_power_factor_per_cm3": {"300 K": 3e+20, "600 K": 4e+20, "900 K": 7e+20}, "seebeck_coefficient_at_that_power_factor_microvolt_per_K": {"300 K": 151, "600 K": 168, "900 K": 173}, "gap_of_these_bands_eV": 4.09}, "ground_state": {"method": "r²SCAN", "program": "our DFT code", "energy_above_hull_meV_per_atom": 0, "magnetic_order_without_4f_moments": "none"}, "notes_on_the_results": {"notes": ["The bands are r²SCAN's, corrected by a fit to HSE06's own levels at 60 k-points. Near the edges the fit misses a point that is left out of it by about 1 meV, on average.", "The bands have a gap of 4.09 eV, against a gap of 3.38 eV in r²SCAN. The 4f electrons of Dy are held in the core. That leaves out their moments, which would scatter the carriers, and their levels, which may lie in the gap and trap them.", "Within 0.3 eV of their top, the valence bands have maxima at A (one valley, shared by 2 bands). Valleys with a barrier of under 15 meV between them count as one.", "These bands leave out spin–orbit coupling, which our DFT code can't give with the PAW files that we made to hold 4f in the core. It would change the coefficient wherever it splits or moves a band's edge, and may well split the holes', which several bands share. In VASP's r²SCAN, the bands have a gap of 3.32 eV with it, and a gap of 3.39 eV without.", "The remaining notes are on the crystal's structure and ground state.", "Learned potentials relaxed some other structures of this formula and put them higher, and DFT didn't calculate them, so one may still be lower."]}, "run_times": {"this_property": ["Our DFT code, r²SCAN single point with band energies, 5 runs (5 atoms, 144 k-points): from 6 s (bands at 27 k-points) to 9 s (bands at 69 k-points) on 4 vCPUs (AMD EPYC), summing to 34 s.", "Gaussian-process model of a hybrid's correction to the bands, 3 runs: 1 s each on 4 vCPUs (AMD EPYC), summing to 3 s.", "Our DFT code, HSE06 single point with band energies, 2 runs (5 atoms, 75 k-points, light settings): 65 s (bands at 20 k-points) and 96 s (bands at 28 k-points) on 16 vCPUs (AMD EPYC).", "BoltzTraP2, band interpolation and Boltzmann transport (5 atoms, 4 bands, 184 irreducible k-points): 7 s on 4 vCPUs (AMD EPYC).", "BoltzTraP2, band interpolation and search for valleys (5 atoms, 4 bands, 184 irreducible k-points): 5 s on 4 vCPUs (AMD EPYC).", "Together these used 46 vCPU-minutes."]}}